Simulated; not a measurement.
{"formula": "NaMoTeO6", "space_group": "P-31c", "property": "refractive index and optical absorption", "method": {"name": "r²SCAN by independent particles, moved to HSE06's gap, without excitons, local fields, phonons or spin–orbit coupling", "program": "dft", "known_error": "We have no test on magnets, and in our tests on 54 other crystals with direct gaps over 1.2 eV, it missed the refractive index measured below the gap by 3% on average."}, "notes": ["Spin–orbit coupling, which is left out, may change the gap and this spectrum.", "The onsets share the error of HSE06's gap. In our one test on a magnet of a 4d or 5d metal HSE06's gap was about 2 eV wider than the measured one, and in 44 magnetic insulators of 3d metals it missed by 0.7 eV on average.", "The remaining notes are on the crystal's structure and ground state.", "r²SCAN can choose the wrong magnetic order, or give one to a crystal that really has none."], "caution": "Some of these results are doubtful; see the notes after them.", "structure": {"cell": {"a": 5.264, "c": 10.179}, "sites": [["Na", "2b", 0, 0, 0], ["Mo", "2c", "1/3", "2/3", 0.25], ["Te", "2d", "2/3", "1/3", 0.25], ["O", "12i", 0.0022, 0.3907, 0.6434]], "relaxed_in": "r²SCAN", "starting_structure": "a calculated one from the Alexandria database"}, "values": {"refractive_index_at_long_wavelengths": 2.24, "electronic_permittivity": 5.03, "refractive_index_at_589_nm": 2.7, "refractive_index_at_589_nm_by_polarisation": {"across c": 3.02, "along c": 1.96}, "birefringence_at_long_wavelengths": 0.549, "birefringence_at_589_nm": 1.753, "abbe_number": null, "onset_of_direct_absorption_at_1_per_μm_eV": 1.83, "onset_above_band_gap_eV": 0.09, "onset_of_direct_absorption_at_10_per_μm_eV": 1.87, "direct_absorption_at_589_nm_per_μm": 12, "efficiency_of_an_ideal_solar_cell_0.5_μm_thick_by_direct_absorption_percent": 23.7}, "ground_state": {"method": "r²SCAN", "program": "dft", "energy_above_hull_meV_per_atom": 113, "magnetic_order": "antiferromagnetic", "kind_of_order_is_decided_in_this_method": false}, "notes_on_the_results": {"notes": ["Every transition is moved up by 1.17 eV, which makes the least direct gap 1.83 eV, as in HSE06. The band gap in HSE06 is 1.74 eV, and without phonons nothing is absorbed between the two.", "The transition across r²SCAN's least direct gap is weak: its Kane energy 2|p|²/m is 0.03 eV, as a mean over polarisations (0.05 across c and 0.00 along c). Several states lie at each end, and the Kane energy is summed over those at one end. The first transition at that point whose mean Kane energy is 1 eV or more lies 2.97 eV higher. But absorption is strong just above that gap, so the transition across the least direct gap doesn't describe the edge.", "Some polarisation reaches 1 per μm at 1.83 eV, but from 3.28 to 4.13 eV none does, and only at 4.29 eV do they all. By axis, it is first reached at 1.83 eV across c and 4.29 eV along c. In between, the strongest absorption falls back to 0.00 per μm, at 3.51 eV.", "Up to 9 eV, the mean ε₂, smoothed by 0.1 eV, has 5 peaks, of which the lowest in energy and the most prominent are 3.8 at 2.2 eV, 3.8 at 2.9 eV, 5.0 at 5.5 eV and 2.7 at 6.8 eV.", "Light of 589 nm lies above the direct gap, so the index there is the real part of a complex one, which we haven't tested and which can change fast with the wavelength. The mean index doesn't rise from 656 nm to 486, where it is 3.03 and 2.30, so it has no Abbe number.", "Sunlight (AM1.5G) offers 21.5 mA/cm² above the band gap of 1.74 eV, of which a film 500 nm thick on a mirror, with no reflection at its front, absorbs 18.0 by direct transitions. With only the radiative loss of a perfect absorber with that gap, a film's efficiency would be 23.7%. That is as uncertain as the absorption near the edge.", "The shift exceeds the gap that it corrects, so the strength of the absorption near the edge is uncertain. Where that absorption is strong, the index is uncertain too, even at long wavelengths. In a magnet one shift for all transitions is crude, and those within an ion's own shell, which colour many such crystals, are missing. Its magnetic order, with its orbitals, has less symmetry than the given structure, and so adds to any difference between polarisations. Domains, or warmth, would average that part out. If p, d or f levels of Te form a band edge, spin–orbit coupling mixes them, which can brighten a weak or forbidden transition, though not one that parity forbids, and can shrink the spread between polarisations.", "The order of its spins splits polarisations that the given structure makes alike, so the spread of the onsets is unsure, and the birefringence may owe something to that order.", "A weaker band lies below the main absorption, and the onset at 1 per μm may be either's.", "HSE06 can hold up moments and open a false gap in a compound of a 4d or 5d metal that is really a metal, as many ruthenates and molybdates are.", "The remaining notes are on the crystal's structure and ground state.", "The magnetic order is undecided, since the states that were compared may fill their orbitals differently.", "In its magnetic order, a distortion shifts atoms by up to 0.02 Å, which is averaged out in the structure that is given.", "Without a U, the gap in r²SCAN of a compound with moments on an open d shell can be several times too narrow."]}, "run_times": {"this_property": ["HSE06 single point with band energies (36 atoms, 16 k-points, bands at 4 k-points, spin-polarised): 54 s on 16 vCPUs (AMD EPYC).", "r²SCAN single point with independent-particle optics (36 atoms, 96 k-points, 276 bands, k·p interpolation between the k-points, spin-polarised): 4.1 min on 16 vCPUs (Intel Xeon).", "r²SCAN single point with independent-particle optics (36 atoms, 96 k-points, 1 k-point for the optics, 66 empty bands, spin-polarised): 39 s on 16 vCPUs (AMD EPYC).", "Together these used 91 vCPU-minutes."]}}